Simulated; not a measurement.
{"formula": "Fe2VTe3", "space_group": "P2_1/m", "property": "electric field gradients and quadrupole couplings", "method": {"name": "r²SCAN+rVV10", "program": "dft", "known_error": "In our tests on 74 crystals, none a known magnet or with a U, 83 quadrupole couplings lay typically 10% from the measured ones, but small ones can be far off, and in four salts with nearly degenerate d orbitals Fe's Mössbauer splittings were mostly 1.6 to 3 times too large."}, "notes": ["The gradients are for atoms at rest. Vzz is the tensor's principal value of largest size. A coupling is the size of eQVzz/h, for the isotope's tabulated quadrupole moment Q (Stone, IAEA, INDC(NDS)-0833, 2021). A site's number counts its element's sites in the structure's order.", "Spin–orbit coupling is left out, which can move the gradients at and beside Te. In our tests it moved some heavy elements' by next to nothing, and Bi's in Bi₂Se₃ by over half.", "The gradients are those of the magnetic state, whose order, uneven filling of the orbitals or slight distortion can give a site a gradient or an asymmetry that the structure's symmetry forbids. Where it makes a site's atoms differ, the largest is given. An NQR line leaves out the hyperfine field of that order, which would split it.", "The remaining notes are on the crystal's structure and ground state.", "r²SCAN+rVV10 can give a metal moments that are too large, or that the real one lacks, and can choose the wrong order.", "r²SCAN puts the magnetic metals Cr, Fe and Co too low in energy beside many of their compounds, so this crystal's energy above the hull may be too high."], "caution": "Some of these results are doubtful; see the notes after them.", "values": {"sites": {"Fe1": {"Vzz_1e21_V_per_m2": 4.51, "asymmetry": 0.89}, "Fe2": {"Vzz_1e21_V_per_m2": -6.13, "asymmetry": 0.06}, "V": {"Vzz_1e21_V_per_m2": 2.11, "asymmetry": 0.26, "Vzz_axis": "along a", "isotope": "51V", "quadrupole_coupling_size_MHz": 2.66, "highest_NQR_line_MHz": 0.566}, "Te1": {"Vzz_1e21_V_per_m2": -7.14, "asymmetry": 0.14}, "Te2": {"Vzz_1e21_V_per_m2": -13.3, "asymmetry": 0.33}, "Te3": {"Vzz_1e21_V_per_m2": -8.93, "asymmetry": 0.19}}}, "structure": {"cell": {"a": 7.743, "b": 3.828, "c": 10.187, "beta": 104.48}, "sites": [["Fe", "2e", 0.0436, 0.25, 0.4443], ["Fe", "2e", 0.6112, 0.25, 0.0952], ["V", "2e", 0.2208, 0.25, 0.7068], ["Te", "2e", 0.5775, 0.25, 0.8338], ["Te", "2e", 0.7119, 0.25, 0.4801], ["Te", "2e", 0.9511, 0.25, 0.1772]], "relaxed_in": "r²SCAN+rVV10", "starting_structure": "a calculated one from the Alexandria database"}, "ground_state": {"method": "r²SCAN+rVV10", "program": "dft", "energy_above_hull_meV_per_atom": 31, "magnetic_order": "antiferromagnetic"}, "notes_on_the_results": {"notes": ["By Löwdin's projections, V's d orbitals hold 3.91 electrons, and dxy + dx²−y² − (dxz + dyz)/2 − dz² is +0.11, with z along the axis of Vzz. These counts move charge from anions to cations, so they compare only between sites with like neighbours, and to about 0.03 electron. A positive imbalance makes Vzz more positive, but uneven p orbitals, which aren't counted, often outweigh it.", "At Fe1, Fe2, Te1, Te2 and Te3, a coarser mesh of k-points may change the gradient by up to a quarter, or by 0.04 × 10²¹ V/m² where it is small.", "Where the asymmetry is near 1, Vzz's sign and axis say little.", "The remaining notes are on the crystal's structure and ground state.", "The ground state's bands, in r²SCAN+rVV10, touch or overlap only slightly, and that functional can close a real gap."]}, "run_times": {"this_property": ["r²SCAN+rVV10 single point with electric field gradients, 2 runs (24 atoms, spin-polarised): 1.9 min (160 k-points) and 3.4 min (336 k-points) on 16 vCPUs (AMD EPYC).", "r²SCAN+rVV10 single point (24 atoms, 168 k-points, spin-polarised): 2.5 min on 16 vCPUs (AMD EPYC).", "Together these used 2.0 vCPU-hours."]}}